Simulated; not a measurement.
{"step": "Ni(tmeda)Cl2* → Ni(CH3N(CH3)CH2CHN(CH3)CH3)Cl2* + H*", "abbreviations": {"tmeda": "tetramethylethylenediamine, C6H16N2"}, "face": "NiSi₂(111)", "about": "Part of a network of reactions for the thermal atomic layer deposition of NiSi2 on itself. The slab was cut from the crystal at rev-vdW-DF2's lattice (a = 5.437 Å), and is 10.9 Å thick, with its lowest 50% of atoms held and Si outermost. In rev-vdW-DF2 it had the lowest surface energy of 18 endings of 9 low-index faces that aren't polar, each in its smallest cell, at chemical potentials midway between those of the film's equilibria with its two neighbouring solids. In rev-vdW-DF2's tests of this slab with Cl, CO and an adatom, a finer k-mesh than the energies' moved an energy of adsorption by up to 0.02 eV (2.5%), a wider cell (where the site was the same) by 0.009 eV (1.1%), and more held layers by 0.01 eV (1.2%), where the percentages are of those energies' mean size.", "method": "Plane-wave PAW DFT in our DFT code. rev-vdW-DF2 made the structures and vibrations, from starts that learned potentials proposed, and r²SCAN+rVV10, optB88-vdW and RPBE are single points on those structures. optB88-vdW is close kin to rev-vdW-DF2, so their agreement shows little, and RPBE has no dispersion, so it binds large fragments too weakly. A star marks what is adsorbed. Each fragment is alone in its cell on a clean face, where a film that grows is crowded and rough. Energies are electronic, with no zero-point energy unless they say so. The slab is Ni48Si96, with its lowest 72 atoms held, in a cell of 1.54 nm² by 32.5 Å, with a dipole correction. Its k-mesh is 2×2 shifted for structures and 2×2 shifted for energies, which are extrapolated from a Gaussian smearing of 0.2 eV. Each energy had a search for lower electronic states. rev-vdW-DF2's also tested for a magnet, and the other methods have spin only where it found one. Wavenumbers are with the slab held still, so by the reduced mass the stretch of a bond to one of its atoms is too low, by up to about half where that atom is much the lighter. Reactants and products are each at their lowest found, and apart, from runs that aren't among those timed here. For a metal complex that any cycle doses, a whole silane, H2, O2, O3 and N2O, that is only among the forms in which it lands from the gas. Free molecules and solids were relaxed in rev-vdW-DF2 too, in cells and meshes of their own, and each method has one cutoff for them and the slab. Atoms count as bonded within 1.22 times the sum of their covalent radii plus 0.1 Å, and hollows of different stacking aren't told apart.", "search": "The learned potential PET-MAD began 18 scans and 40 guesses with the bonds half made, and refined the lowest, which it also tried at 24 other places. Another learned potential climbed from 32 copies of the lowest tops. DFT tried 3 of the lowest paths, and a lower one may exist. Moves between sites and conformers are taken to be faster than the step. One calculator jumped between all these structures, which is the likely cause of any warning on its trajectory's energy.", "known_errors": ["Against 15 barriers of small molecules on Ru, Rh, Ir and NiAl, derived from measurements (three are those of functionals that match molecular beams, one of them RPBE), the mean absolute error was 0.41 eV (46% of the mean size) in rev-vdW-DF2, 0.50 (55%) in r²SCAN+rVV10, 0.35 (39%) in optB88-vdW and 0.16 (18%) in RPBE. On average rev-vdW-DF2 put the 7 from the gas 0.56 eV (77%) too low, the 5 splittings on the surface 0.29 eV (31%) too low and the 3 recombinations 0.28 eV (22%) too high. In rev-vdW-DF2, 29 differences between them of over 0.2 eV (0.87 on average) were 58% off, and 86% had the right sign. So rev-vdW-DF2 missed our pass mark (0.2 eV and 25%, with differences under 50% off and 85% right in sign). RPBE met it. Trends between faces are barely tested. No measured case had a halogen, a precursor or a large ligand, or was on Mo or a silicide.", "In all 26 whole reactions that were checked against tabulated enthalpies (of metal halides, carbonyls and RuO₄), all four methods put the way from the gaseous precursor to the film too far uphill, by a mean 1.6 to 1.9 eV a molecule (47% to 57% of the mean size). Their spread doesn't show this error, and how it's shared among the steps is unknown.", "A random 162 steps were searched again on PET-MAD alone, about three times as hard and from another seed. In rev-vdW-DF2 its top was over 0.1 eV lower (about 14% of a typical barrier) in 24, and that much higher in 11. Only 10 of the lower ones were converged saddles that lead to the products, and those were at most 0.5 eV lower.", "As a test of the program alone, VASP made r²SCAN+rVV10 single points on the same structures for 1099 steps of smaller fragments without spin. Its barriers differed from our DFT code's by a mean 0.004 eV (0.6% of their mean size), and by at most 0.03."], "outcome": "The top is a saddle that was converged on DFT's forces, with a negative curvature along its mode. DFT relaxations from its two sides gave the structures before and after it. Those could stop at 0.05 eV/Å, so either may be a shelf and no true minimum.", "top_above_the_reactants_eV": {"r²SCAN+rVV10": 3.0, "optB88-vdW": 2.72, "RPBE": 2.22}, "top_above_the_free_molecule_eV": {"r²SCAN+rVV10": 1.64, "optB88-vdW": 0.97, "RPBE": 2.01, "signs": "agree"}, "reaction_energy_eV": {"rev-vdW-DF2": 0.71, "r²SCAN+rVV10": 0.55, "optB88-vdW": 0.71, "RPBE": 1.14, "range": "0.59 eV, 76% of their mean size (0.16 eV without RPBE)", "signs": "agree"}, "rates": {"about": "By transition-state theory, at kT/h over the highest in free energy of the top and the two sides, with no tunnelling, diffusion or count of equivalent paths. Where two fragments meet, a constant is per site, and is to be multiplied by both coverages. The adsorbate's atoms vibrate harmonically on a rigid slab, with imaginary modes and those under 50 cm⁻¹ raised to that, which understates the entropy of what is loosely bound.", "°C": [200, 300, 400], "forward": {"rev-vdW-DF2_zero_point_change_to_the_top_eV": -0.17, "rev-vdW-DF2_prefactor_over_the_top_at_300_°C_per_s": "2.5e+13", "log10_rate_constant_per_s": {"rev-vdW-DF2": [-13.2, -8.5, -5.2], "r²SCAN+rVV10": [-16.8, -11.5, -7.7], "optB88-vdW": [-13.8, -9.0, -5.6], "RPBE": [-8.5, -4.6, -1.8], "range": [8.3, 6.9, 5.9], "range_without_RPBE": [3.6, 3.0, 2.5]}}, "backward": {"rev-vdW-DF2_zero_point_change_to_the_top_eV": -0.04, "rev-vdW-DF2_prefactor_over_the_top_at_300_°C_per_s": "1.8e+14", "log10_rate_constant_per_s": {"rev-vdW-DF2": [-6.2, -2.5, 0.0], "r²SCAN+rVV10": [-11.5, -6.9, -3.7], "optB88-vdW": [-6.7, -3.0, -0.4], "RPBE": [3.2, 5.2, 6.6], "range": [14.7, 12.1, 10.3], "range_without_RPBE": [5.3, 4.4, 3.7]}}, "from_the_gas": {"about": "Of an ideal gas that is trapped at every collision, and then either leaves or takes this step, on 15 sites a nm².", "collisions_per_site_and_s_at_10_Pa": [5200.0, 4700.0, 4300.0], "log10_chance_per_collision": {"rev-vdW-DF2": [-13.7, -11.8, -10.4], "r²SCAN+rVV10": [-19.8, -16.8, -14.7], "optB88-vdW": [-12.6, -10.9, -9.6], "RPBE": [-23.7, -20.0, -17.4], "range": [11.1, 9.1, 7.8], "range_without_RPBE": [7.2, 5.9, 5.1]}}}, "in_rev-vdW-DF2": {"apart": {"Ni(tmeda)Cl2*": "Cl to 1 Si (×2)", "Ni(CH3N(CH3)CH2CHN(CH3)CH3)Cl2*": "C to 1 Si; Cl to 1 Si (×2)", "H*": "H to 1 Si"}, "along_the_path": {"before": {"eV_against_the_top_on_the_structures_mesh": -1.48, "parting_C11–H12_Å": 1.11, "bonded": "no bond to the slab"}, "top": {"eV_against_the_top_on_the_structures_mesh": 0.0, "parting_C11–H12_Å": 1.78, "bonded": "H to 1 Si"}, "after": {"eV_against_the_top_on_the_structures_mesh": -1.17, "parting_C11–H12_Å": 4.1, "bonded": "H to 1 Si; Cl to 1 Si"}}, "at_the_top": {"bonds_to_the_slab_Å": {"H12–Si(s)": [1.57]}, "own_bonds_Å": {"Ni1–N6": 2.06, "C2–N6": 1.48, "N6–C7": 1.48, "Ni1–C11": 2.15, "N6–C11": 1.39, "C11–C14": 1.5, "Ni1–N17": 2.04, "C14–N17": 1.49, "N17–C18": 1.49, "N17–C22": 1.48, "Ni1–Cl26": 2.16, "Ni1–Cl27": 2.14}, "bader_charge_e": -0.16, "bader_charges_e": {"Ni1": 0.79, "C2": 0.3, "N6": -1.02, "C7": 0.3, "C11": 0.3, "C14": 0.31, "N17": -0.93, "C18": 0.29, "C22": 0.31, "Cl26": -0.51, "Cl27": -0.48}, "work_function_eV": {"clean": 4.74, "with_it": 5.17}, "moment_of_the_cell_μB": 0.29, "largest_move_of_a_slab_atom_Å": 0.05, "wavenumbers_cm-1": "465i 15 18 22 39 45 56 65 100 130 152 168 174 186 204 208 233 241 254 263 291 312 357 365 403 421 437 456 469 514 590 691 762 811 829 913 976 988 999 1028 1065 1075 1096 1119 1130 1158 1183 1233 1262 1283 1312 1364 1381 1384 1404 1408 1415 1421 1425 1433 1440 1445 1449 1454 1462 1573 2902 2917 2918 2927 2941 2991 3014 3023 3038 3040 3060 3071 3087 3089 3093", "structure_Å": "Ni1 0.00 0.00 5.38; C2 -2.46 -0.41 3.82; H3 -2.23 -1.40 4.23; H4 -2.85 -0.51 2.79; H5 -3.21 0.07 4.46; N6 -1.26 0.46 3.81; C7 -1.62 1.85 3.48; H8 -2.30 2.24 4.25; H9 -0.72 2.47 3.46; H10 -2.12 1.85 2.50; C11 -0.08 0.01 3.23; H12 -0.52 -0.03 1.51; H13 0.65 0.77 2.96; C14 0.21 -1.46 3.21; H15 1.06 -1.68 2.54; H16 -0.64 -2.05 2.84; N17 0.52 -1.82 4.62; C18 1.99 -1.91 4.82; H19 2.20 -2.06 5.88; H20 2.38 -2.75 4.22; H21 2.47 -0.98 4.49; C22 -0.13 -3.05 5.09; H23 0.05 -3.15 6.17; H24 0.28 -3.93 4.55; H25 -1.21 -3.01 4.92; Cl26 0.20 2.07 5.94; Cl27 0.39 -0.67 7.37; Si(s) -0.60 -0.06 -0.05"}}, "notes": ["Ni(tmeda)Cl2* is taken as it lands from the gas, with no full bond from its Ni to the slab. A form with one may be much lower, and may be the one in which it lands on another face.", "Whatever has over nine atoms other than H is in a wider cell than the rest. Each energy is taken against its own cell's clean slab."], "doubts": ["Some of these results are doubtful; see the notes after them."], "notes_on_the_results": {"doubts": ["Each method takes the free molecule at its own lowest spin, with 0 unpaired electrons in rev-vdW-DF2, but 2 in r²SCAN+rVV10 and 2 in RPBE. On the surface they all began from rev-vdW-DF2's spin, so one that favours another may bind it too weakly, by up to several tenths of an eV.", "On PET-MAD the molecule broke as it landed in 57 of 112 tries, so it probably also has a faster way to split than this one."]}, "run_times": ["a search for a fragment's poses with the learned potential PET-MAD (171 atoms): 3,891 s on 16 vCPUs (Intel Xeon).", "a search for a step's saddles with the learned potential PET-MAD (171 atoms): 4,565 s on 16 vCPUs (Intel Xeon).", "rev-vdW-DF2 search for a saddle and its ends in our DFT code, with the learned potential PET-MAD choosing the steps, 2 runs (171 atoms): 5,794 to 8,874 s each on 16 vCPUs (AMD EPYC).", "rev-vdW-DF2 relaxation of a slab in our DFT code (144 atoms): 56 s on 16 vCPUs (AMD EPYC).", "rev-vdW-DF2 single point on a slab in our DFT code, with a search for lower electronic states, 3 runs (144 to 171 atoms): 79 to 800 s each on 16 vCPUs (AMD EPYC).", "r²SCAN+rVV10 single point on a slab in our DFT code, with a search for lower electronic states, 2 runs (144 to 171 atoms): 226 to 701 s each on 16 vCPUs (AMD EPYC).", "optB88-vdW single point on a slab in our DFT code, with a search for lower electronic states, 2 runs (144 to 171 atoms): 64 to 371 s each on 16 vCPUs (AMD EPYC).", "RPBE single point on a slab in our DFT code, with a search for lower electronic states, 2 runs (144 to 171 atoms): 70 to 368 s each on 16 vCPUs (AMD EPYC).", "searches for saddles and their ends with a learned potential, and not DFT (171 atoms): 21 s on one shared H100.", "rev-vdW-DF2 force constants of an adsorbate by finite differences in our DFT code, 5 runs (171 atoms): 1,009 to 1,407 s each on 16 vCPUs (AMD EPYC, Intel Xeon)."]}